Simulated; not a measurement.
{"formula": "BaPuCl6", "space_group": "R-3", "property": "Bader charges", "method": {"name": "r²SCAN+U (U = 1 eV on Pu), with Bader's analysis of the density", "program": "our DFT code", "known_error": "In our tests on over 100 crystals, our DFT code's and VASP's mean charges of an element differed by 0.01 e in the median, and by about 0.3 e at most, in perchlorates, where our DFT code's match a calculation with all the electrons."}, "notes": ["A Bader charge is not an oxidation state: in a salt it's usually smaller, and in an alloy it also counts how the atoms share the space.", "Our own script averages the atoms' charges, and gives any maximum of the density on a bond between two like atoms of a non-metal or metalloid to those atoms.", "The values leave out spin–orbit coupling.", "The remaining notes are on the crystal's structure and ground state.", "r²SCAN+U can choose the wrong magnetic order, or give one to a crystal that really has none."], "caution": "The crystal's structure or ground state is in some doubt; see the notes after the results.", "values": {"mean_charges_e": {"Ba": 1.67, "Pu": 2.32, "Cl": -0.66}, "mean_basin_volumes_Å3": {"Ba": 28.7, "Pu": 18.0, "Cl": 35.6}}, "structure": {"cell": {"a": 6.787, "c": 20.022}, "sites": [["Ba", "3a", 0, 0, 0], ["Pu", "3b", 0, 0, 0.5], ["Cl", "18f", 0.0086, 0.3785, 0.0886]], "relaxed_in": "r²SCAN+U (U = 1 eV on Pu)", "starting_structure": "a calculated one from the Open Quantum Materials Database"}, "ground_state": {"method": "r²SCAN+U", "program": "our DFT code", "energy_above_hull_meV_per_atom": 24, "magnetic_order": "ferromagnetic", "kind_of_order_is_decided_in_this_method": false}, "notes_on_the_results": {"notes": ["The basins leave out 2% of the cell, where the density is under 0.001 electrons per bohr³.", "The remaining notes are on the crystal's structure and ground state.", "The ground state's moments on plutonium are the spins alone, without the orbital moments that spin–orbit coupling brings. The real moments on plutonium, and their order, may be quite different, or they may vanish.", "The magnetic order is undecided, since the lowest states are too close to rank with confidence.", "The gap depends on the order: in r²SCAN+U and on the same k-points, another state, with opposed spins and no net moment, has a gap that is 0.06 eV wider."]}, "run_times": {"this_property": ["Our DFT code, r²SCAN+U single point with Bader charges (8 atoms, 200 k-points, spin-polarised): 18 s on 16 vCPUs (Intel Xeon)."]}}